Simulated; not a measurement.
{"formula": "Hf4PdZn3", "space_group": "P4/mmm", "property": "magnetic ground state among collinear orders", "method": {"name": "r²SCAN", "program": "dft", "known_error": "On metals with no moment on V to Ni or in an f shell in our tests, it told rightly whether a magnet has a net moment or is an antiferromagnet in 4 of 7, gave moments to 7 of 18 that have no magnetic order, and made weak magnets' moments several times too large. Its competing phases and elements may have used any of our builds. Put on one zero, their energies agreed within 0.13 meV per atom in nine of ten, but about one magnetic run in fifty ended in another state."}, "notes": ["The moments are spins alone, and a site's is that within a sphere whose radius is about 0.4 of its atom's shortest bond.", "A label such as Hf1 counts that element's sites, in the structure's order.", "The values with spin–orbit coupling rest on a further run, with no atom moved and the spins started along c. All the others leave it out.", "The polarisation is averaged over about 0.1 eV."], "caution": "Some of these results are doubtful; see the notes after them.", "values": {"magnetic_order": "ferromagnetic", "kind_of_order_is_decided_in_this_method": false, "net_moment_μB_per_formula_unit": 0.63, "magnetisation_T": 0.052, "site_moments_μB": {"Hf1": 0.16, "Pd": 0.09}, "spin_polarisation_at_fermi_level_percent": 25, "with_spin_orbit": {"sizes_of_spin_moments_μB": {"Hf": {"from": 0.01, "to": 0.16}}, "net_spin_moment_μB_per_formula_unit": 0.67}, "without_it_on_the_same_k_points": {"sizes_of_spin_moments_μB": {"Hf": {"from": 0.01, "to": 0.17}}, "net_spin_moment_μB_per_formula_unit": 0.71}, "list_of_orders": [{"order": "parallel spins", "energy_meV_per_magnetic_atom": 0}, {"order": "spins opposed in all of the Hf1–Hf1 pairs at 9.82 Å", "energy_meV_per_magnetic_atom": 0.8}, {"order": "no moments", "energy_meV_per_magnetic_atom": 5.6}]}, "structure": {"cell": {"a": 3.299, "c": 13.059}, "sites": [["Hf", "2g", 0, 0, 0.1261], ["Hf", "2g", 0, 0, 0.3758], ["Pd", "1c", 0.5, 0.5, 0], ["Zn", "1d", 0.5, 0.5, 0.5], ["Zn", "2h", 0.5, 0.5, 0.252]], "relaxed_in": "r²SCAN", "starting_structure": "a calculated one from the Alexandria database"}, "ground_state": {"method": "r²SCAN", "program": "dft", "energy_above_hull_meV_per_atom": 50}, "notes_on_the_results": {"notes": ["By their coarse meshes of k-points, the list's energies can be several meV off.", "The magnetic order is undecided, since the lowest states are too close to rank with confidence. One of them has opposed spins and no net moment, and the values are for another. DFT often gives a metal weak moments that the real one lacks, so this one's may not be real.", "No state is clearly lower than this one, of those found from 13 collinear starts. The list's distances and energies, per magnetic atom, are from rougher runs with fewer k-points, on the structure relaxed from parallel spins. With the two compared states relaxed and with the full k-points, the best other state lies 0.2 meV per magnetic atom higher. One rougher run, whose opposed spins are slight within the atomic spheres, ended 3.3 meV per magnetic atom above parallel spins, and isn't counted among the other states. The atoms that count as magnetic here are half of the Hf and all of the Pd."]}}